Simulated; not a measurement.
{"material": "amorphous Sc₀.₈Hf₀.₂O₁.₃₇N₀.₁₅ on GaN", "family": "amorphous insulators on GaN and silicon carbide", "design": {"channel": "GaN", "host": "Sc", "guest": "Hf", "share": 0.2, "nitrogen": 0.1}, "what": "one periodic stack of amorphous Sc₀.₈Hf₀.₂O₁.₃₇N₀.₁₅ and GaN(0001), with two interfaces", "formula": "Ga120Hf9Sc36H18N128O69", "method": "Quenched from the melt with the learned potential PET-MAD, and partly relaxed in r²SCAN with the channel's inner planes held. The barriers use this stack's line-up, HSE06 edges for the channel, and dielectric-dependent PBE0 edges for the vibrating glass. The channel is two mirrored halves, whose backs are capped with hydrogen and face each other across a gap.", "check_against_measurements": {"summary": "Barriers for holes were compared with 18 photoemission values from three groups, mostly of simple oxides on GaN. A change of insulator within one group's values was 0.63 eV off, against 1.03 eV for predicting no change, but among the metal oxides alone it was hardly better than predicting no change. Barriers for electrons failed the same check (1.6 eV off, no better than no change), and oxynitrides, the interface's own dipole and the other properties are unchecked.", "properties": {"barrier for holes": {"bar": "missed, with an error in a change of 0.63 eV, where 0.5 was allowed and predicting no change gives 1.03", "least_change_taken_as_resolved": "0.65 eV"}}, "failed": {"barrier for electrons": "an error in a change of 1.63 eV, against a bar of 0.50 and 1.60 for predicting no change"}}, "known_limit": "Against 12 measured cases on GaN and SiC, ten of this method's conduction edges were within about 0.8 eV, as often high as low. MgO's was about 3 eV too low, and that of an oxide of Al and Ti 1.5 eV too high. So a change in the barrier for electrons between insulators was no better than predicting none.", "caveats": ["By our own rule, a cell is partly crystallised if its cations' strongest Bragg peak is over half a perfect crystal's. Glassy ones have 0.15 to 0.4 of it, and some lie between.", "The hybrid's gaps of these glasses can miss those of real films by about 2 eV either way. Silica's is 9.9 eV against a measured 8.9 (Afanas'ev and Stesmans, 2000), and MgO's barriers on GaN are 2.3 eV for holes and 0.1 for electrons, against a measured 1.2 and 2.8 (Supardan and colleagues, 2019)."], "quench_ps": 13.8, "partly_crystallised": false, "strongest_bragg_peak_of_the_cations": 0.447, "barriers_ev": {"electrons": 1.511, "holes": 0.373}, "r2scan_gap_at_one_k_point_ev": 1.766, "largest_force_left_ev_angstrom": 0.083, "structure_from_learned_potential": {"lattice_angstrom": [[9.567, 5.524, 0.0], [-9.567, 5.524, 0.0], [0.0, 0.0, 47.063]], "sites_fractional": [["Ga", 0.0019, 0.505, 0.5951], ["Ga", 0.1676, 0.8378, 0.5972], ["Ga", 0.0024, 0.0038, 0.5978], ["Ga", 0.1688, 0.3365, 0.5973], ["Ga", 0.3355, 0.6701, 0.597], ["Ga", 0.3345, 0.1706, 0.595], ["Ga", 0.5023, 0.5046, 0.597], ["Ga", 0.6691, 0.8359, 0.5966], ["Ga", 0.5018, 0.0009, 0.5959], ["Ga", 0.672, 0.3405, 0.5945], ["Ga", 0.8349, 0.6721, 0.5981], ["Ga", 0.8347, 0.1684, 0.5952], ["N", 0.17, 0.6714, 0.5831], ["N", 0.3352, 0.0023, 0.5829], ["N", 0.168, 0.17, 0.5823], ["N", 0.3353, 0.5041, 0.583], ["N", 0.5021, 0.8352, 0.583], ["N", 0.5025, 0.3385, 0.5827], ["N", 0.6684, 0.6701, 0.5829], ["N", 0.8344, 0.0011, 0.5826], ["N", 0.6675, 0.1693, 0.5825], ["N", 0.837, 0.507, 0.5822], ["N", 0.0014, 0.8366, 0.5829], ["N", 0.0017, 0.3373, 0.5825], ["Ga", 0.1675, 0.6677, 0.5413], ["Ga", 0.3331, 0.9998, 0.5411], ["Ga", 0.1661, 0.1668, 0.5411], ["Ga", 0.3335, 0.5004, 0.5414], ["Ga", 0.5005, 0.8332, 0.5412], ["Ga", 0.5001, 0.3343, 0.541], ["Ga", 0.6672, 0.6669, 0.5414], ["Ga", 0.8337, 0.9997, 0.5412], ["Ga", 0.6668, 0.1667, 0.5408], ["Ga", 0.8341, 0.5017, 0.5408], ["Ga", 1.0, 0.8337, 0.5416], ["Ga", 0.0007, 0.334, 0.541], ["N", 0.0, 0.5, 0.5274], ["N", 0.1667, 0.8333, 0.5274], ["N", 0.0, 0.0, 0.5274], ["N", 0.1667, 0.3333, 0.5274], ["N", 0.3333, 0.6667, 0.5274], ["N", 0.3333, 0.1667, 0.5274], ["N", 0.5, 0.5, 0.5274], ["N", 0.6667, 0.8333, 0.5274], ["N", 0.5, 0.0, 0.5274], ["N", 0.6667, 0.3333, 0.5274], ["N", 0.8333, 0.6667, 0.5274], ["N", 0.8333, 0.1667, 0.5274], ["Ga", 0.0, 0.5, 0.4858], ["Ga", 0.1667, 0.8333, 0.4858], ["Ga", 0.0, 0.0, 0.4858], ["Ga", 0.1667, 0.3333, 0.4858], ["Ga", 0.3333, 0.6667, 0.4858], ["Ga", 0.3333, 0.1667, 0.4858], ["Ga", 0.5, 0.5, 0.4858], ["Ga", 0.6667, 0.8333, 0.4858], ["Ga", 0.5, 0.0, 0.4858], ["Ga", 0.6667, 0.3333, 0.4858], ["Ga", 0.8333, 0.6667, 0.4858], ["Ga", 0.8333, 0.1667, 0.4858], ["N", 0.1667, 0.6667, 0.4722], ["N", 0.3333, 1.0, 0.4722], ["N", 0.1667, 0.1667, 0.4722], ["N", 0.3333, 0.5, 0.4722], ["N", 0.5, 0.8333, 0.4722], ["N", 0.5, 0.3333, 0.4722], ["N", 0.6667, 0.6667, 0.4722], ["N", 0.8333, 1.0, 0.4722], ["N", 0.6667, 0.1667, 0.4722], ["N", 0.8333, 0.5, 0.4722], ["N", 0.0, 0.8333, 0.4722], ["N", 1.0, 0.3333, 0.4722], ["Ga", 0.1667, 0.6667, 0.4306], ["Ga", 0.3333, 1.0, 0.4306], ["Ga", 0.1667, 0.1667, 0.4306], ["Ga", 0.3333, 0.5, 0.4306], ["Ga", 0.5, 0.8333, 0.4306], ["Ga", 0.5, 0.3333, 0.4306], ["Ga", 0.6667, 0.6667, 0.4306], ["Ga", 0.8333, 1.0, 0.4306], ["Ga", 0.6667, 0.1667, 0.4306], ["Ga", 0.8333, 0.5, 0.4306], ["Ga", 0.0, 0.8333, 0.4306], ["Ga", 1.0, 0.3333, 0.4306], ["N", 0.0, 0.5, 0.417], ["N", 0.1667, 0.8333, 0.417], ["N", 0.0, 0.0, 0.417], ["N", 0.1667, 0.3333, 0.417], ["N", 0.3333, 0.6667, 0.417], ["N", 0.3333, 0.1667, 0.417], ["N", 0.5, 0.5, 0.417], ["N", 0.6667, 0.8333, 0.417], ["N", 0.5, 0.0, 0.417], ["N", 0.6667, 0.3333, 0.417], ["N", 0.8333, 0.6667, 0.417], ["N", 0.8333, 0.1667, 0.417], ["Ga", 0.0, 0.5, 0.3754], ["Ga", 0.1667, 0.8333, 0.3754], ["Ga", 0.0, 0.0, 0.3754], ["Ga", 0.1667, 0.3333, 0.3754], ["Ga", 0.3333, 0.6667, 0.3754], ["Ga", 0.3333, 0.1667, 0.3754], ["Ga", 0.5, 0.5, 0.3754], ["Ga", 0.6667, 0.8333, 0.3754], ["Ga", 0.5, 0.0, 0.3754], ["Ga", 0.6667, 0.3333, 0.3754], ["Ga", 0.8333, 0.6667, 0.3754], ["Ga", 0.8333, 0.1667, 0.3754], ["N", 0.1667, 0.6667, 0.3618], ["N", 0.3333, 1.0, 0.3618], ["N", 0.1667, 0.1667, 0.3618], ["N", 0.3333, 0.5, 0.3618], ["N", 0.5, 0.8333, 0.3618], ["N", 0.5, 0.3333, 0.3618], ["N", 0.6667, 0.6667, 0.3618], ["N", 0.8333, 1.0, 0.3618], ["N", 0.6667, 0.1667, 0.3618], ["N", 0.8333, 0.5, 0.3618], ["N", 0.0, 0.8333, 0.3618], ["N", 1.0, 0.3333, 0.3618], ["H", 0.3333, 1.0, 0.3402], ["H", 0.1667, 0.1667, 0.3402], ["H", 0.3333, 0.5, 0.3402], ["H", 0.5, 0.8333, 0.3402], ["H", 0.6667, 0.6667, 0.3402], ["H", 0.6667, 0.1667, 0.3402], ["H", 0.8333, 0.5, 0.3402], ["H", 0.0, 0.8333, 0.3402], ["H", 1.0, 0.3333, 0.3402], ["Ga", 0.0015, 0.502, 0.9998], ["Ga", 0.171, 0.8337, 0.0017], ["Ga", 0.9995, 0.0014, 0.0024], ["Ga", 0.1691, 0.3364, 0.0009], ["Ga", 0.3332, 0.666, 0.9992], ["Ga", 0.3373, 0.1669, 0.0012], ["Ga", 0.4998, 0.4993, 0.9987], ["Ga", 0.6667, 0.8319, 0.9997], ["Ga", 0.5027, 0.0017, 1.0], ["Ga", 0.6692, 0.3328, 0.9989], ["Ga", 0.8298, 0.6632, 0.0014], ["Ga", 0.8325, 0.1667, 1.0], ["N", 0.1687, 0.6663, 0.014], ["N", 0.3366, 0.0002, 0.0143], ["N", 0.1688, 0.1688, 0.0138], ["N", 0.3352, 0.5015, 0.0134], ["N", 0.5001, 0.8328, 0.0128], ["N", 0.5034, 0.3356, 0.0129], ["N", 0.6642, 0.6655, 0.0138], ["N", 0.8312, 0.9995, 0.0138], ["N", 0.6675, 0.1661, 0.0139], ["N", 0.8345, 0.4993, 0.0135], ["N", 0.0007, 0.8327, 0.0135], ["N", 0.0001, 0.333, 0.0132], ["Ga", 0.1672, 0.6662, 0.0553], ["Ga", 0.3342, 0.9999, 0.0556], ["Ga", 0.1675, 0.1673, 0.0555], ["Ga", 0.3341, 0.5006, 0.055], ["Ga", 0.4999, 0.8333, 0.0547], ["Ga", 0.5012, 0.3345, 0.0548], ["Ga", 0.666, 0.6665, 0.0552], ["Ga", 0.8323, 0.9999, 0.0554], ["Ga", 0.6668, 0.1667, 0.0551], ["Ga", 0.8334, 0.4994, 0.0551], ["Ga", 0.0001, 0.8329, 0.0554], ["Ga", 0.9998, 0.3333, 0.055], ["N", 0.0, 0.5, 0.0688], ["N", 0.1667, 0.8333, 0.0688], ["N", 0.0, 0.0, 0.0688], ["N", 0.1667, 0.3333, 0.0688], ["N", 0.3333, 0.6667, 0.0688], ["N", 0.3333, 0.1667, 0.0688], ["N", 0.5, 0.5, 0.0688], ["N", 0.6667, 0.8333, 0.0688], ["N", 0.5, 0.0, 0.0688], ["N", 0.6667, 0.3333, 0.0688], ["N", 0.8333, 0.6667, 0.0688], ["N", 0.8333, 0.1667, 0.0688], ["Ga", 0.0, 0.5, 0.1104], ["Ga", 0.1667, 0.8333, 0.1104], ["Ga", 0.0, 0.0, 0.1104], ["Ga", 0.1667, 0.3333, 0.1104], ["Ga", 0.3333, 0.6667, 0.1104], ["Ga", 0.3333, 0.1667, 0.1104], ["Ga", 0.5, 0.5, 0.1104], ["Ga", 0.6667, 0.8333, 0.1104], ["Ga", 0.5, 0.0, 0.1104], ["Ga", 0.6667, 0.3333, 0.1104], ["Ga", 0.8333, 0.6667, 0.1104], ["Ga", 0.8333, 0.1667, 0.1104], ["N", 0.1667, 0.6667, 0.124], ["N", 0.3333, 1.0, 0.124], ["N", 0.1667, 0.1667, 0.124], ["N", 0.3333, 0.5, 0.124], ["N", 0.5, 0.8333, 0.124], ["N", 0.5, 0.3333, 0.124], ["N", 0.6667, 0.6667, 0.124], ["N", 0.8333, 1.0, 0.124], ["N", 0.6667, 0.1667, 0.124], ["N", 0.8333, 0.5, 0.124], ["N", 0.0, 0.8333, 0.124], ["N", 1.0, 0.3333, 0.124], ["Ga", 0.1667, 0.6667, 0.1656], ["Ga", 0.3333, 1.0, 0.1656], ["Ga", 0.1667, 0.1667, 0.1656], ["Ga", 0.3333, 0.5, 0.1656], ["Ga", 0.5, 0.8333, 0.1656], ["Ga", 0.5, 0.3333, 0.1656], ["Ga", 0.6667, 0.6667, 0.1656], ["Ga", 0.8333, 1.0, 0.1656], ["Ga", 0.6667, 0.1667, 0.1656], ["Ga", 0.8333, 0.5, 0.1656], ["Ga", 0.0, 0.8333, 0.1656], ["Ga", 1.0, 0.3333, 0.1656], ["N", 0.0, 0.5, 0.1792], ["N", 0.1667, 0.8333, 0.1792], ["N", 0.0, 0.0, 0.1792], ["N", 0.1667, 0.3333, 0.1792], ["N", 0.3333, 0.6667, 0.1792], ["N", 0.3333, 0.1667, 0.1792], ["N", 0.5, 0.5, 0.1792], ["N", 0.6667, 0.8333, 0.1792], ["N", 0.5, 0.0, 0.1792], ["N", 0.6667, 0.3333, 0.1792], ["N", 0.8333, 0.6667, 0.1792], ["N", 0.8333, 0.1667, 0.1792], ["Ga", 0.0, 0.5, 0.2207], ["Ga", 0.1667, 0.8333, 0.2207], ["Ga", 0.0, 0.0, 0.2207], ["Ga", 0.1667, 0.3333, 0.2207], ["Ga", 0.3333, 0.6667, 0.2207], ["Ga", 0.3333, 0.1667, 0.2207], ["Ga", 0.5, 0.5, 0.2207], ["Ga", 0.6667, 0.8333, 0.2207], ["Ga", 0.5, 0.0, 0.2207], ["Ga", 0.6667, 0.3333, 0.2207], ["Ga", 0.8333, 0.6667, 0.2207], ["Ga", 0.8333, 0.1667, 0.2207], ["N", 0.1667, 0.6667, 0.2343], ["N", 0.3333, 1.0, 0.2343], ["N", 0.1667, 0.1667, 0.2343], ["N", 0.3333, 0.5, 0.2343], ["N", 0.5, 0.8333, 0.2343], ["N", 0.5, 0.3333, 0.2343], ["N", 0.6667, 0.6667, 0.2343], ["N", 0.8333, 1.0, 0.2343], ["N", 0.6667, 0.1667, 0.2343], ["N", 0.8333, 0.5, 0.2343], ["N", 0.0, 0.8333, 0.2343], ["N", 1.0, 0.3333, 0.2343], ["H", 0.3333, 1.0, 0.256], ["H", 0.1667, 0.1667, 0.256], ["H", 0.3333, 0.5, 0.256], ["H", 0.5, 0.8333, 0.256], ["H", 0.6667, 0.6667, 0.256], ["H", 0.6667, 0.1667, 0.256], ["H", 0.8333, 0.5, 0.256], ["H", 0.0, 0.8333, 0.256], ["H", 1.0, 0.3333, 0.256], ["N", 0.9938, 0.664, 0.684], ["Sc", 0.6607, 0.6663, 0.6609], ["O", 0.337, 0.8373, 0.9168], ["O", 0.4461, 0.5428, 0.8494], ["O", 0.947, 0.0295, 0.7976], ["O", 0.1624, 0.0054, 0.9178], ["O", 0.6708, 0.0024, 0.9167], ["O", 0.6768, 0.3432, 0.6342], ["O", 0.9877, 0.1746, 0.6871], ["O", 0.6828, 0.9948, 0.6886], ["O", 0.1794, 0.5131, 0.6848], ["O", 0.5068, 0.1619, 0.9129], ["O", 0.976, 0.5402, 0.8526], ["Sc", 0.3362, 0.4998, 0.9327], ["Sc", 0.1758, 0.1645, 0.9422], ["Sc", 0.1333, 0.1917, 0.8812], ["O", 1.0, 0.8383, 0.7423], ["O", 0.666, 0.8405, 0.6375], ["Sc", 0.6446, 0.5344, 0.7707], ["O", 0.3536, 0.8634, 0.7906], ["O", 0.0161, 0.1683, 0.9156], ["Sc", 0.1584, 0.6678, 0.9335], ["O", 0.7023, 0.4239, 0.8043], ["O", 0.4991, 0.5123, 0.9591], ["Sc", 0.1839, 0.1747, 0.6557], ["Sc", 0.6218, 0.5545, 0.8554], ["Sc", 0.4903, 0.3638, 0.702], ["Sc", 0.4944, 0.2769, 0.8157], ["Sc", 0.9937, 0.334, 0.6541], ["O", 0.5423, 0.3438, 0.8564], ["O", 0.3079, 0.3416, 0.6878], ["Sc", 0.2904, 0.3988, 0.8281], ["Hf", 0.7391, 0.3111, 0.7729], ["O", 0.1203, 0.331, 0.858], ["Hf", 0.4809, 0.9871, 0.762], ["O", 0.3301, 0.8229, 0.6875], ["O", 0.1548, 0.4982, 0.9124], ["Sc", 0.0031, 0.0004, 0.7166], ["O", 0.7613, 0.6792, 0.8006], ["Sc", 0.999, 0.8351, 0.6586], ["N", 0.8263, 0.6666, 0.6382], ["Sc", 0.9144, 0.62, 0.8198], ["O", 0.6678, 0.8319, 0.9596], ["Hf", 0.5012, 0.838, 0.934], ["O", 0.683, 0.3161, 0.961], ["O", 0.1478, 0.0089, 0.6885], ["Sc", 0.959, 0.1706, 0.7685], ["Sc", 0.3046, 0.9829, 0.7017], ["O", 0.9964, 0.004, 0.9627], ["Sc", 0.3398, 0.6783, 0.7167], ["N", 0.0419, 0.8431, 0.8024], ["Sc", 0.0062, 0.3421, 0.9387], ["Sc", 0.8002, 0.1867, 0.7089], ["O", 0.4655, 0.1715, 0.6912], ["Sc", 0.1413, 0.3445, 0.7111], ["O", 0.1293, 0.6512, 0.7416], ["O", 0.9785, 0.3221, 0.7346], ["O", 0.6286, 0.5192, 0.9013], ["O", 0.5076, 0.0029, 0.9599], ["Hf", 0.684, 0.1907, 0.9323], ["O", 0.8578, 0.3154, 0.9089], ["O", 0.6707, 0.1542, 0.7425], ["O", 0.3465, 0.1746, 0.6349], ["Sc", 0.9553, 0.6444, 0.7258], ["Sc", 0.0123, 0.4254, 0.8753], ["O", 0.5001, 0.8355, 0.74], ["Hf", 0.8262, 0.5043, 0.6614], ["O", 0.5032, 0.5265, 0.6365], ["O", 0.326, 0.1488, 0.9624], ["N", 0.1721, 0.3414, 0.6373], ["O", 0.8504, 0.9948, 0.7432], ["O", 0.3163, 0.9731, 0.743], ["Sc", 0.8395, 0.0079, 0.6577], ["O", 0.0459, 0.9982, 0.8634], ["O", 0.7956, 0.4902, 0.7499], ["Sc", 0.8396, 0.9998, 0.9335], ["O", 0.8389, 0.3372, 0.682], ["Sc", 0.4903, 0.3186, 0.8969], ["O", 0.0291, 0.7192, 0.912], ["O", 0.0258, 0.5082, 0.961], ["O", 0.267, 0.4971, 0.741], ["O", 0.8452, 0.1671, 0.6345], ["Sc", 0.3367, 0.5088, 0.6586], ["Hf", 0.6685, 0.6544, 0.9333], ["Sc", 0.1632, 0.6766, 0.6606], ["O", 0.1793, 0.3422, 0.9605], ["O", 0.276, 0.2033, 0.8295], ["O", 0.4498, 0.4144, 0.7959], ["O", 0.7032, 0.7136, 0.7489], ["Hf", 0.8786, 0.8432, 0.776], ["O", 0.1568, 0.8254, 0.6367], ["Hf", 0.9619, 0.812, 0.8838], ["O", 0.8332, 0.6855, 0.8557], ["Sc", 0.3121, 0.3627, 0.7619], ["O", 0.1726, 0.8312, 0.9619], ["O", 0.67, 0.5065, 0.6848], ["Sc", 0.1676, 0.8037, 0.7758], ["Sc", 0.509, 0.8516, 0.6622], ["O", 0.4879, 0.3952, 0.7421], ["O", 0.3367, 0.6669, 0.959], ["O", 0.1378, 0.1958, 0.7427], ["Sc", 0.0933, 0.0233, 0.8218], ["O", 0.9985, 0.5062, 0.6359], ["N", 0.8449, 0.8281, 0.9146], ["Sc", 0.9987, 0.8298, 0.9446], ["O", 0.8189, 0.6707, 0.9621], ["O", 0.8377, 0.1676, 0.9597], ["Hf", 0.085, 0.4773, 0.7702], ["O", 0.0641, 0.6089, 0.7952], ["Sc", 0.5152, 0.1757, 0.6501], ["Sc", 0.3334, 0.0047, 0.9351], ["O", 0.8413, 0.8587, 0.6885], ["N", 0.9054, 0.3092, 0.7865], ["O", 0.3061, 0.3097, 0.9088], ["N", 0.007, 0.0078, 0.6378], ["O", 0.1855, 0.3885, 0.7913], ["O", 0.5053, 0.0033, 0.636], ["N", 0.503, 0.6873, 0.6895], ["Sc", 0.6635, 0.8272, 0.7193], ["O", 0.5432, 0.1589, 0.7898], ["O", 0.3387, 0.6816, 0.6374], ["O", 0.5029, 0.6728, 0.9161]]}, "structure_after_r2scan": {"lattice_angstrom": [[9.567, 5.524, 0.0], [-9.567, 5.524, 0.0], [0.0, 0.0, 47.063]], "sites_fractional": [["Ga", 0.9991, 0.5011, 0.5953], ["Ga", 0.1647, 0.8338, 0.5971], ["Ga", 0.0001, 0.0003, 0.5978], ["Ga", 0.1663, 0.333, 0.5973], ["Ga", 0.3328, 0.6667, 0.597], ["Ga", 0.3329, 0.1674, 0.5949], ["Ga", 0.4999, 0.5021, 0.5968], ["Ga", 0.6665, 0.8328, 0.5966], ["Ga", 0.4993, 0.9977, 0.5958], ["Ga", 0.6693, 0.337, 0.5943], ["Ga", 0.8321, 0.6681, 0.5981], ["Ga", 0.8325, 0.1654, 0.5953], ["N", 0.1673, 0.6677, 0.5831], ["N", 0.3328, 0.9989, 0.5829], ["N", 0.1664, 0.1669, 0.5824], ["N", 0.3329, 0.5013, 0.5829], ["N", 0.4997, 0.8322, 0.5831], ["N", 0.5005, 0.336, 0.5825], ["N", 0.6662, 0.6676, 0.5828], ["N", 0.832, 0.9983, 0.5826], ["N", 0.6653, 0.1661, 0.5824], ["N", 0.8348, 0.5034, 0.5822], ["N", 0.9992, 0.8333, 0.5829], ["N", 0.9993, 0.3342, 0.5825], ["Ga", 0.1671, 0.6672, 0.5414], ["Ga", 0.3328, 0.9994, 0.5412], ["Ga", 0.166, 0.1665, 0.5413], ["Ga", 0.3332, 0.5, 0.5415], ["Ga", 0.5002, 0.8329, 0.5413], ["Ga", 0.4998, 0.3342, 0.541], ["Ga", 0.667, 0.6669, 0.5415], ["Ga", 0.8335, 0.9993, 0.5413], ["Ga", 0.6666, 0.1664, 0.5409], ["Ga", 0.834, 0.5015, 0.5409], ["Ga", 0.9997, 0.8334, 0.5417], ["Ga", 0.0004, 0.3336, 0.5412], ["N", 0.0, 0.5, 0.5274], ["N", 0.1667, 0.8333, 0.5274], ["N", 0.0, 0.0, 0.5274], ["N", 0.1667, 0.3333, 0.5274], ["N", 0.3333, 0.6667, 0.5274], ["N", 0.3333, 0.1667, 0.5274], ["N", 0.5, 0.5, 0.5274], ["N", 0.6667, 0.8333, 0.5274], ["N", 0.5, 0.0, 0.5274], ["N", 0.6667, 0.3333, 0.5274], ["N", 0.8333, 0.6667, 0.5274], ["N", 0.8333, 0.1667, 0.5274], ["Ga", 0.0, 0.5, 0.4858], ["Ga", 0.1667, 0.8333, 0.4858], ["Ga", 0.0, 0.0, 0.4858], ["Ga", 0.1667, 0.3333, 0.4858], ["Ga", 0.3333, 0.6667, 0.4858], ["Ga", 0.3333, 0.1667, 0.4858], ["Ga", 0.5, 0.5, 0.4858], ["Ga", 0.6667, 0.8333, 0.4858], ["Ga", 0.5, 0.0, 0.4858], ["Ga", 0.6667, 0.3333, 0.4858], ["Ga", 0.8333, 0.6667, 0.4858], ["Ga", 0.8333, 0.1667, 0.4858], ["N", 0.1667, 0.6667, 0.4722], ["N", 0.3333, 1.0, 0.4722], ["N", 0.1667, 0.1667, 0.4722], ["N", 0.3333, 0.5, 0.4722], ["N", 0.5, 0.8333, 0.4722], ["N", 0.5, 0.3333, 0.4722], ["N", 0.6667, 0.6667, 0.4722], ["N", 0.8333, 1.0, 0.4722], ["N", 0.6667, 0.1667, 0.4722], ["N", 0.8333, 0.5, 0.4722], ["N", 0.0, 0.8333, 0.4722], ["N", 1.0, 0.3333, 0.4722], ["Ga", 0.1667, 0.6667, 0.4306], ["Ga", 0.3333, 1.0, 0.4306], ["Ga", 0.1667, 0.1667, 0.4306], ["Ga", 0.3333, 0.5, 0.4306], ["Ga", 0.5, 0.8333, 0.4306], ["Ga", 0.5, 0.3333, 0.4306], ["Ga", 0.6667, 0.6667, 0.4306], ["Ga", 0.8333, 1.0, 0.4306], ["Ga", 0.6667, 0.1667, 0.4306], ["Ga", 0.8333, 0.5, 0.4306], ["Ga", 0.0, 0.8333, 0.4306], ["Ga", 1.0, 0.3333, 0.4306], ["N", 0.0, 0.5, 0.417], ["N", 0.1667, 0.8333, 0.417], ["N", 0.0, 0.0, 0.417], ["N", 0.1667, 0.3333, 0.417], ["N", 0.3333, 0.6667, 0.417], ["N", 0.3333, 0.1667, 0.417], ["N", 0.5, 0.5, 0.417], ["N", 0.6667, 0.8333, 0.417], ["N", 0.5, 0.0, 0.417], ["N", 0.6667, 0.3333, 0.417], ["N", 0.8333, 0.6667, 0.417], ["N", 0.8333, 0.1667, 0.417], ["Ga", 0.0, 0.5, 0.3754], ["Ga", 0.1667, 0.8333, 0.3754], ["Ga", 0.0, 0.0, 0.3754], ["Ga", 0.1667, 0.3333, 0.3754], ["Ga", 0.3333, 0.6667, 0.3754], ["Ga", 0.3333, 0.1667, 0.3754], ["Ga", 0.5, 0.5, 0.3754], ["Ga", 0.6667, 0.8333, 0.3754], ["Ga", 0.5, 0.0, 0.3754], ["Ga", 0.6667, 0.3333, 0.3754], ["Ga", 0.8333, 0.6667, 0.3754], ["Ga", 0.8333, 0.1667, 0.3754], ["N", 0.1667, 0.6667, 0.3618], ["N", 0.3333, 1.0, 0.3618], ["N", 0.1667, 0.1667, 0.3618], ["N", 0.3333, 0.5, 0.3618], ["N", 0.5, 0.8333, 0.3618], ["N", 0.5, 0.3333, 0.3618], ["N", 0.6667, 0.6667, 0.3618], ["N", 0.8333, 1.0, 0.3618], ["N", 0.6667, 0.1667, 0.3618], ["N", 0.8333, 0.5, 0.3618], ["N", 0.0, 0.8333, 0.3618], ["N", 1.0, 0.3333, 0.3618], ["H", 0.3333, 1.0, 0.3402], ["H", 0.1667, 0.1667, 0.3402], ["H", 0.3333, 0.5, 0.3402], ["H", 0.5, 0.8333, 0.3402], ["H", 0.6667, 0.6667, 0.3402], ["H", 0.6667, 0.1667, 0.3402], ["H", 0.8333, 0.5, 0.3402], ["H", 0.0, 0.8333, 0.3402], ["H", 1.0, 0.3333, 0.3402], ["Ga", 0.0012, 0.5012, 0.9996], ["Ga", 0.1702, 0.8332, 0.0015], ["Ga", 0.9991, 0.0012, 0.0018], ["Ga", 0.1687, 0.3355, 0.0004], ["Ga", 0.3328, 0.6654, 0.999], ["Ga", 0.3363, 0.1664, 0.0005], ["Ga", 0.4987, 0.4989, 0.9989], ["Ga", 0.6665, 0.8317, 0.9996], ["Ga", 0.5023, 0.0015, 0.9998], ["Ga", 0.6686, 0.3325, 0.9986], ["Ga", 0.8294, 0.6628, 0.0014], ["Ga", 0.8322, 0.1663, 0.9997], ["N", 0.1685, 0.6661, 0.0139], ["N", 0.3361, 0.0002, 0.0141], ["N", 0.1682, 0.1681, 0.0136], ["N", 0.3342, 0.5009, 0.0134], ["N", 0.4999, 0.8326, 0.0128], ["N", 0.5025, 0.3348, 0.0128], ["N", 0.6639, 0.6654, 0.0138], ["N", 0.8312, 0.9993, 0.0136], ["N", 0.6675, 0.1661, 0.0137], ["N", 0.8341, 0.4988, 0.0135], ["N", 0.0003, 0.8328, 0.0135], ["N", 0.0, 0.3324, 0.0132], ["Ga", 0.1671, 0.6662, 0.0552], ["Ga", 0.3342, 0.0003, 0.0554], ["Ga", 0.1673, 0.1674, 0.0552], ["Ga", 0.3338, 0.5005, 0.0549], ["Ga", 0.4998, 0.8332, 0.0546], ["Ga", 0.501, 0.3341, 0.0546], ["Ga", 0.6657, 0.6664, 0.0551], ["Ga", 0.8324, 1.0, 0.0552], ["Ga", 0.6667, 0.1667, 0.055], ["Ga", 0.8333, 0.4993, 0.0549], ["Ga", 0.0, 0.8331, 0.0553], ["Ga", 0.9999, 0.3332, 0.0549], ["N", 0.0, 0.5, 0.0688], ["N", 0.1667, 0.8333, 0.0688], ["N", 0.0, 0.0, 0.0688], ["N", 0.1667, 0.3333, 0.0688], ["N", 0.3333, 0.6667, 0.0688], ["N", 0.3333, 0.1667, 0.0688], ["N", 0.5, 0.5, 0.0688], ["N", 0.6667, 0.8333, 0.0688], ["N", 0.5, 0.0, 0.0688], ["N", 0.6667, 0.3333, 0.0688], ["N", 0.8333, 0.6667, 0.0688], ["N", 0.8333, 0.1667, 0.0688], ["Ga", 0.0, 0.5, 0.1104], ["Ga", 0.1667, 0.8333, 0.1104], ["Ga", 0.0, 0.0, 0.1104], ["Ga", 0.1667, 0.3333, 0.1104], ["Ga", 0.3333, 0.6667, 0.1104], ["Ga", 0.3333, 0.1667, 0.1104], ["Ga", 0.5, 0.5, 0.1104], ["Ga", 0.6667, 0.8333, 0.1104], ["Ga", 0.5, 0.0, 0.1104], ["Ga", 0.6667, 0.3333, 0.1104], ["Ga", 0.8333, 0.6667, 0.1104], ["Ga", 0.8333, 0.1667, 0.1104], ["N", 0.1667, 0.6667, 0.124], ["N", 0.3333, 1.0, 0.124], ["N", 0.1667, 0.1667, 0.124], ["N", 0.3333, 0.5, 0.124], ["N", 0.5, 0.8333, 0.124], ["N", 0.5, 0.3333, 0.124], ["N", 0.6667, 0.6667, 0.124], ["N", 0.8333, 1.0, 0.124], ["N", 0.6667, 0.1667, 0.124], ["N", 0.8333, 0.5, 0.124], ["N", 0.0, 0.8333, 0.124], ["N", 1.0, 0.3333, 0.124], ["Ga", 0.1667, 0.6667, 0.1656], ["Ga", 0.3333, 1.0, 0.1656], ["Ga", 0.1667, 0.1667, 0.1656], ["Ga", 0.3333, 0.5, 0.1656], ["Ga", 0.5, 0.8333, 0.1656], ["Ga", 0.5, 0.3333, 0.1656], ["Ga", 0.6667, 0.6667, 0.1656], ["Ga", 0.8333, 1.0, 0.1656], ["Ga", 0.6667, 0.1667, 0.1656], ["Ga", 0.8333, 0.5, 0.1656], ["Ga", 0.0, 0.8333, 0.1656], ["Ga", 1.0, 0.3333, 0.1656], ["N", 0.0, 0.5, 0.1792], ["N", 0.1667, 0.8333, 0.1792], ["N", 0.0, 0.0, 0.1792], ["N", 0.1667, 0.3333, 0.1792], ["N", 0.3333, 0.6667, 0.1792], ["N", 0.3333, 0.1667, 0.1792], ["N", 0.5, 0.5, 0.1792], ["N", 0.6667, 0.8333, 0.1792], ["N", 0.5, 0.0, 0.1792], ["N", 0.6667, 0.3333, 0.1792], ["N", 0.8333, 0.6667, 0.1792], ["N", 0.8333, 0.1667, 0.1792], ["Ga", 0.0, 0.5, 0.2207], ["Ga", 0.1667, 0.8333, 0.2207], ["Ga", 0.0, 0.0, 0.2207], ["Ga", 0.1667, 0.3333, 0.2207], ["Ga", 0.3333, 0.6667, 0.2207], ["Ga", 0.3333, 0.1667, 0.2207], ["Ga", 0.5, 0.5, 0.2207], ["Ga", 0.6667, 0.8333, 0.2207], ["Ga", 0.5, 0.0, 0.2207], ["Ga", 0.6667, 0.3333, 0.2207], ["Ga", 0.8333, 0.6667, 0.2207], ["Ga", 0.8333, 0.1667, 0.2207], ["N", 0.1667, 0.6667, 0.2343], ["N", 0.3333, 1.0, 0.2343], ["N", 0.1667, 0.1667, 0.2343], ["N", 0.3333, 0.5, 0.2343], ["N", 0.5, 0.8333, 0.2343], ["N", 0.5, 0.3333, 0.2343], ["N", 0.6667, 0.6667, 0.2343], ["N", 0.8333, 1.0, 0.2343], ["N", 0.6667, 0.1667, 0.2343], ["N", 0.8333, 0.5, 0.2343], ["N", 0.0, 0.8333, 0.2343], ["N", 1.0, 0.3333, 0.2343], ["H", 0.3333, 1.0, 0.256], ["H", 0.1667, 0.1667, 0.256], ["H", 0.3333, 0.5, 0.256], ["H", 0.5, 0.8333, 0.256], ["H", 0.6667, 0.6667, 0.256], ["H", 0.6667, 0.1667, 0.256], ["H", 0.8333, 0.5, 0.256], ["H", 0.0, 0.8333, 0.256], ["H", 1.0, 0.3333, 0.256], ["N", 0.9877, 0.656, 0.6841], ["Sc", 0.6563, 0.6603, 0.661], ["O", 0.3351, 0.835, 0.9168], ["O", 0.4436, 0.5455, 0.8483], ["O", 0.9396, 0.0221, 0.7974], ["O", 0.1604, 0.0005, 0.9173], ["O", 0.6686, 0.0014, 0.9165], ["O", 0.6727, 0.3368, 0.6337], ["O", 0.9819, 0.1677, 0.687], ["O", 0.6771, 0.9872, 0.6886], ["O", 0.1723, 0.5028, 0.6844], ["O", 0.5044, 0.1573, 0.9127], ["O", 0.9756, 0.547, 0.8531], ["Sc", 0.3337, 0.498, 0.9324], ["Sc", 0.1722, 0.1622, 0.9406], ["Sc", 0.1352, 0.1944, 0.8783], ["O", 0.9963, 0.8303, 0.7424], ["O", 0.662, 0.8358, 0.6373], ["Sc", 0.6388, 0.526, 0.7703], ["O", 0.3434, 0.8456, 0.7902], ["O", 0.0144, 0.1673, 0.915], ["Sc", 0.1566, 0.6667, 0.9338], ["O", 0.6934, 0.4152, 0.8044], ["O", 0.495, 0.5115, 0.9595], ["Sc", 0.1814, 0.1674, 0.6558], ["Sc", 0.6146, 0.5581, 0.8593], ["Sc", 0.4839, 0.3555, 0.7022], ["Sc", 0.4985, 0.2773, 0.8175], ["Sc", 0.9903, 0.3277, 0.6548], ["O", 0.5414, 0.348, 0.8579], ["O", 0.303, 0.3335, 0.6873], ["Sc", 0.2834, 0.3997, 0.8285], ["Hf", 0.7284, 0.2998, 0.7734], ["O", 0.1146, 0.3385, 0.8585], ["Hf", 0.4736, 0.9767, 0.7632], ["O", 0.3242, 0.8157, 0.6874], ["O", 0.1536, 0.4981, 0.9127], ["Sc", 0.9968, 0.9919, 0.7163], ["O", 0.7612, 0.6717, 0.7995], ["Sc", 0.9941, 0.8278, 0.6586], ["N", 0.8212, 0.6591, 0.638], ["Sc", 0.9074, 0.618, 0.8199], ["O", 0.666, 0.8309, 0.9595], ["Hf", 0.4996, 0.8368, 0.934], ["O", 0.6788, 0.3154, 0.9607], ["O", 0.1426, 0.001, 0.6885], ["Sc", 0.954, 0.1637, 0.7685], ["Sc", 0.2992, 0.9749, 0.7021], ["O", 0.9949, 0.0029, 0.9621], ["Sc", 0.332, 0.6713, 0.7171], ["N", 0.0395, 0.8422, 0.8027], ["Sc", 0.0047, 0.3393, 0.9385], ["Sc", 0.7947, 0.1778, 0.7094], ["O", 0.4585, 0.1633, 0.6913], ["Sc", 0.1384, 0.3365, 0.711], ["O", 0.1248, 0.6431, 0.7407], ["O", 0.9753, 0.3151, 0.7346], ["O", 0.6216, 0.5155, 0.9031], ["O", 0.5055, 0.0013, 0.96], ["Hf", 0.682, 0.1888, 0.9323], ["O", 0.8552, 0.315, 0.909], ["O", 0.6638, 0.1439, 0.743], ["O", 0.3446, 0.1695, 0.6347], ["Sc", 0.9479, 0.6349, 0.7259], ["Sc", 0.0094, 0.4299, 0.8761], ["O", 0.4943, 0.8288, 0.7398], ["Hf", 0.8195, 0.4952, 0.6615], ["O", 0.4989, 0.5236, 0.6359], ["O", 0.3221, 0.1473, 0.9619], ["N", 0.1676, 0.334, 0.6372], ["O", 0.8447, 0.9883, 0.7427], ["O", 0.3121, 0.9652, 0.7435], ["Sc", 0.8346, 0.0021, 0.6578], ["O", 0.0284, 0.9913, 0.8638], ["O", 0.7857, 0.4777, 0.7498], ["Sc", 0.8396, 0.0001, 0.9325], ["O", 0.8285, 0.326, 0.6821], ["Sc", 0.4855, 0.3144, 0.8979], ["O", 0.0259, 0.7151, 0.9122], ["O", 0.0242, 0.5049, 0.9611], ["O", 0.2615, 0.4884, 0.7408], ["O", 0.8426, 0.1622, 0.6344], ["Sc", 0.3323, 0.5025, 0.6585], ["Hf", 0.6661, 0.6544, 0.9345], ["Sc", 0.1577, 0.6691, 0.6606], ["O", 0.1773, 0.3396, 0.9602], ["O", 0.2539, 0.2042, 0.8376], ["O", 0.4335, 0.3936, 0.7967], ["O", 0.6997, 0.7056, 0.7484], ["Hf", 0.8751, 0.8373, 0.7757], ["O", 0.1506, 0.817, 0.6364], ["Hf", 0.9566, 0.8067, 0.8837], ["O", 0.8243, 0.6842, 0.8556], ["Sc", 0.3031, 0.352, 0.7622], ["O", 0.1703, 0.8295, 0.9619], ["O", 0.6616, 0.4956, 0.6841], ["Sc", 0.1598, 0.7959, 0.7753], ["Sc", 0.5035, 0.8454, 0.6624], ["O", 0.48, 0.39, 0.7421], ["O", 0.3356, 0.6665, 0.9591], ["O", 0.1321, 0.1863, 0.7423], ["Sc", 0.0818, 0.0189, 0.823], ["O", 0.9927, 0.4979, 0.6359], ["N", 0.8403, 0.8244, 0.9144], ["Sc", 0.9975, 0.8281, 0.9444], ["O", 0.8186, 0.6705, 0.9624], ["O", 0.836, 0.1671, 0.9596], ["Hf", 0.0745, 0.4678, 0.7696], ["O", 0.0448, 0.5995, 0.7932], ["Sc", 0.5133, 0.1704, 0.6505], ["Sc", 0.3315, 0.0024, 0.9349], ["O", 0.8358, 0.8519, 0.6881], ["N", 0.8956, 0.299, 0.7861], ["O", 0.3029, 0.3101, 0.9084], ["N", 0.003, 0.0016, 0.6377], ["O", 0.1728, 0.3758, 0.7908], ["O", 0.5013, 0.9984, 0.6358], ["N", 0.4966, 0.6798, 0.6891], ["Sc", 0.6574, 0.8209, 0.7194], ["O", 0.5333, 0.1487, 0.7909], ["O", 0.333, 0.675, 0.6372], ["O", 0.5007, 0.6717, 0.9159]]}, "definitions": "The barrier for holes is the channel's valence edge less the insulator's, and that for electrons is the insulator's conduction edge less the channel's. By our own rule, the glass's valence edge passes over one filled level for every 20 anions, which in oxides usually puts it 0.2 to 0.7 eV under the highest, and with nitrogen can put it further. Its conduction edge passes over up to as many empty levels that are spread over fewer than ten atoms.", "run_times": ["r²SCAN and HSE06 on the channel's crystal (4 atoms): 11 s on 16 vCPUs (Intel Xeon).", "melt, quench and vibrations of the glass with PET-MAD, 6 runs (101 atoms): 1,634 to 2,618 s each on 4 vCPUs (AMD EPYC).", "r²SCAN relaxation of the glass in the DFT code, 6 runs (101 atoms): 165 to 549 s each on 16 vCPUs (Intel Xeon).", "levels of the glass in the DFT code, once with HSE06 and twice with dielectric-dependent PBE0, 6 runs (101 atoms): 316 to 961 s each on 16 vCPUs (Intel Xeon).", "melt and quench of the insulator on the channel with PET-MAD, 10 runs (290 atoms): 712 to 1,581 s each on 16 vCPUs (AMD EPYC, Intel Xeon).", "r²SCAN relaxation of the stack in the DFT code, 10 runs (380 atoms): 387 to 1,246 s each on 16 vCPUs (Intel Xeon)."]}